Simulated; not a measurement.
{"formula": "CuAu8Sn2", "space_group": "Immm", "property": "Bader charges", "method": {"name": "r²SCAN, with Bader's analysis of the density", "program": "our DFT code", "known_error": "In our tests on over 100 crystals, our DFT code's and VASP's mean charges of an element differed by 0.01 e in the median, and by about 0.3 e at most, in perchlorates, where our DFT code's match a calculation with all the electrons."}, "notes": ["Sites are numbered by element in the order of the structure's list, and are given only where an element's atoms differ by 0.05 e or more.", "A Bader charge is not an oxidation state: in a salt it's usually smaller, and in an alloy it also counts how the atoms share the space.", "Our own script averages the atoms' charges, and gives any maximum of the density on a bond between two like atoms of a non-metal or metalloid to those atoms.", "Electrons between the atoms, as in an electride, count as an atom's unless the density has a maximum there.", "The values leave out spin–orbit coupling."], "values": {"mean_charges_e": {"Cu": 0.41, "Au": -0.26, "Sn": 0.85}, "charges_of_unlike_sites_e": {"Au1": -0.29, "Au2": -0.2, "Au3": -0.29}, "mean_basin_volumes_Å3": {"Cu": 10.9, "Au": 19.9, "Sn": 19.0}}, "structure": {"cell": {"a": 4.253, "b": 7.639, "c": 12.829}, "sites": [["Cu", "2a", 0, 0, 0], ["Au", "4h", 0, 0.2875, 0.5], ["Au", "4j", 0.5, 0, 0.1915], ["Au", "8l", 0, 0.2421, 0.1473], ["Sn", "4i", 0, 0, 0.3538]], "relaxed_in": "r²SCAN", "starting_structure": "a calculated one from the Alexandria database"}, "ground_state": {"method": "r²SCAN", "program": "our DFT code", "energy_above_hull_meV_per_atom": 41, "magnetic_order": "none"}, "run_times": {"this_property": ["Our DFT code, r²SCAN single point with Bader charges (11 atoms, 480 k-points): 21 s on 16 vCPUs (AMD EPYC)."]}}